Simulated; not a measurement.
{"formula": "MgMn4O8", "space_group": "R-3m", "property": "altermagnetism and spin splitting", "method": {"name": "r²SCAN+U (U = 1.7 eV on Mn)", "program": "dft", "known_error": "Its classing of a given order agreed with a second analysis for all 137 antiferromagnets in our tests, so it is as sure as the calculated order and structure."}, "notes": ["These values belong to the calculated collinear order, which may well not be the real one, and another order would have others.", "The remaining notes are on the crystal's structure and ground state.", "In our tests on oxides, the gap in r²SCAN with a U missed measured ones by 0.5 eV on average, and was about as often too wide as too narrow.", "r²SCAN+U can choose the wrong magnetic order, or give one to a crystal that really has none."], "caution": "The crystal's structure or ground state is in some doubt; see the notes after the results.", "values": {"is_altermagnet": false, "largest_spin_moment_within_a_sphere_μB": 4.16}, "structure": {"cell": {"a": 5.853, "c": 14.742}, "sites": [["Mg", "3a", 0, 0, 0], ["Mn", "3b", 0, 0, 0.5], ["Mn", "9d", 0.5, 0, 0.5], ["O", "6c", 0, 0, 0.2323], ["O", "18h", 0.1499, 0.8501, 0.097]], "relaxed_in": "r²SCAN+U (U = 1.7 eV on Mn)", "starting_structure": "a calculated one from the Alexandria database"}, "ground_state": {"method": "r²SCAN+U", "program": "dft", "energy_above_hull_meV_per_atom": 78, "magnetic_order": "antiferromagnetic", "kind_of_order_is_decided_in_this_method": false}, "notes_on_the_results": {"notes": ["In the calculated order, spins are opposed in all of the Mn1–Mn2 pairs at 2.93 Å and in none of the Mn2–Mn2 pairs at 2.93 Å. An element's sites are numbered as they come in the structure. The real crystal's pattern can be another.", "It isn't an altermagnet, since a translation takes one spin's atoms to the other's, which makes the two spins' bands the same at every k-point. None of the orders that were searched is one.", "The remaining notes are on the crystal's structure and ground state.", "Another structure of this formula, one from the Materials Project in space group R-3m too but with its atoms arranged differently, lies 26 meV per atom below the crystal.", "The magnetic order is undecided, since the lowest states are too close to rank with confidence.", "The gap depends on the order: in r²SCAN+U and on the same k-points, another state, with a net moment of 4.0 μB per formula unit, has a gap that is 0.16 eV narrower."]}}